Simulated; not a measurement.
{"formula": "NaAg2PtCl8", "space_group": "P2/m", "property": "magnetic ground state among collinear orders", "method": {"name": "r²SCAN+rVV10", "program": "dft", "known_error": "On oxides and halides that come out as metals without a U in our tests, it told rightly whether a magnet has a net moment or is an antiferromagnet in 25 of 44, and gave moments to 32 of 38 that have no magnetic order. Its competing phases and elements may have used any of our builds. Put on one zero, their energies agreed within 0.13 meV per atom in nine of ten, but about one magnetic run in fifty ended in another state."}, "notes": ["The moments are spins alone, and a site's is that within a sphere whose radius is about 0.4 of its atom's shortest bond.", "A label such as Cl1 counts that element's sites, in the structure's order.", "The values with spin–orbit coupling rest on a further run, with no atom moved and the spins started along c. All the others leave it out.", "Without a U, r²SCAN+rVV10 can turn an insulating oxide or halide with moments into a metal.", "r²SCAN+rVV10 can give a metal moments that are too large, or that the real one lacks, and can choose the wrong order."], "caution": "Some of these results are doubtful; see the notes after them.", "structure": {"cell": {"a": 6.058, "b": 7.619, "c": 6.583, "beta": 113.65}, "sites": [["Na", "1a", 0, 0, 0], ["Ag", "2k", 0, 0.2274, 0.5], ["Pt", "1b", 0, 0.5, 0], ["Cl", "2m", 0.2738, 0, 0.7517], ["Cl", "2n", 0.2123, 0.5, 0.7729], ["Cl", "4o", 0.2584, 0.2867, 0.2267]], "relaxed_in": "r²SCAN+rVV10", "starting_structure": "a calculated one from the Alexandria database"}, "values": {"magnetic_order": "antiferromagnetic", "kind_of_order_is_decided_in_this_method": true, "net_moment_μB_per_formula_unit": 0.0, "site_moments_μB": {"Ag": [0.17, -0.17], "Cl1": [0.13, -0.13], "Cl2": [0.05, -0.05]}, "with_spin_orbit": {"sizes_of_spin_moments_μB": {"Ag": 0.17}}, "without_it_on_the_same_k_points": {"sizes_of_spin_moments_μB": {"Ag": 0.17}}, "list_of_orders": [{"order": "spins opposed in none of the Ag–Ag pairs at 3.56 Å, none at 4.10 Å, none at 6.01 Å and all at 6.58 Å", "energy_meV_per_magnetic_atom": -0.8}, {"order": "parallel spins", "energy_meV_per_magnetic_atom": 0}, {"order": "the ground state's order (spins opposed in none of the Ag–Ag pairs at 3.56 Å, none at 4.10 Å, all at 6.01 Å and none at 6.58 Å)", "energy_meV_per_magnetic_atom": 0.4}, {"order": "spins opposed in none of the Ag–Ag pairs at 3.56 Å, all at 4.10 Å, none at 6.01 Å and all at 6.58 Å", "energy_meV_per_magnetic_atom": 5.5}, {"order": "spins opposed in all of the Ag–Ag pairs at 3.56 Å, none at 4.10 Å, all at 6.01 Å and none at 6.58 Å", "energy_meV_per_magnetic_atom": 8.5}]}, "ground_state": {"method": "r²SCAN+rVV10", "program": "dft", "energy_above_hull_meV_per_atom": 29}, "notes_on_the_results": {"notes": ["By their coarse meshes of k-points, the list's energies can be several meV off.", "Spins are parallel out to 4.15 Å, and opposed in all of the Ag–Ag pairs at 6.06 Å and in none at 6.58 Å. The spins form alternating (100) layers, 5.5 Å apart.", "This is the lowest state found from 17 collinear starts. The list's distances and energies, per Ag, are from rougher runs with fewer k-points, on the structure relaxed from parallel spins. With the two compared states relaxed and with the full k-points, this state lies 5.3 meV per Ag below parallel spins. The order that is lowest in the list ends 0.6 meV per Ag above this one. The list leaves out further states, from +7.3 up.", "The ground state's Fermi level lies about 0.2 eV below a gap of about 1.1 eV, with 2 holes between them for every 24 atoms."]}}